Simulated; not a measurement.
{"formula": "Ag3InF7", "space_group": "Cm", "property": "piezoelectric response", "method": {"name": "PBEsol+U (U = 5 eV on Ag), from the Berry phases and stresses of strained cells, the Born charges and the vibrations at Γ, at 0 K", "program": "dft", "known_error": "In our tests of r²SCAN on three crystals like wurtzite, d₃₃ was 2 to 20% from the measured one, and a soft crystal's coefficients, or those whose electrons' and atoms' parts largely cancel, can be much further off; none of those tests was on a magnet or was in PBEsol+U."}, "notes": ["HSE06, or a U, can also open a gap in a crystal that is really a metal, and an insulator's response then doesn't apply to it.", "The remaining notes are on the crystal's structure and ground state.", "Without a U, r²SCAN can turn an insulating oxide or halide with moments into a metal.", "r²SCAN can give a metal moments that are too large, or that the real one lacks, and can choose the wrong order."], "caution": "Some of these results are doubtful; see the notes after them.", "values": {"largest_longitudinal_e_C_per_m2": null, "largest_longitudinal_d_pC_per_N": null, "largest_shear_d_pC_per_N": null, "size_of_hydrostatic_d_pC_per_N": null, "largest_longitudinal_g_mV_m_per_N": null, "largest_thickness_coupling_k2_percent": null, "largest_shear_thickness_coupling_k2_percent": null, "largest_clamped_film_e31f_C_per_m2": null, "largest_harvesting_figure_GPa": null, "e_C_per_m2": null, "d_pC_per_N": null}, "structure": {"cell": {"a": 7.935, "b": 7.602, "c": 6.657, "beta": 128.29}, "sites": [["Ag", "2a", 0, 0, 0], ["Ag", "4b", 0.0247, 0.2443, 0.5228], ["In", "2a", 0.5081, 0, 0.0496], ["F", "2a", 0.1606, 0, 0.7946], ["F", "2a", 0.4151, 0, 0.315], ["F", "2a", 0.8271, 0, 0.1811], ["F", "4b", 0.1203, 0.2656, 0.2679], ["F", "4b", 0.4384, 0.1955, 0.7798]], "relaxed_in": "r²SCAN", "starting_structure": "a calculated one from the Alexandria database"}, "ground_state": {"method": "r²SCAN", "program": "dft", "energy_above_hull_meV_per_atom": 37, "magnetic_order": "ferromagnetic", "kind_of_order_is_decided_in_this_method": false}, "notes_on_the_results": {"notes": ["No reliable coefficients were found. In r²SCAN the gap is under 0.3 eV, so the crystal was relaxed again in PBEsol+U, with a U of 5 eV on Ag. These results are for that crystal, and the structure that is given is the one from which it began. The new cell is 1.6% larger, and its gap on the k-mesh is 0.16 eV. A vibration at Γ is imaginary, at 209i cm⁻¹, so in PBEsol+U the crystal would distort, unless zero-point motion or heat holds it. The response to a strain is given only at a minimum. That vibration's kinetic energy is 95% F. Moving the atoms along the vibration at 209i cm⁻¹ would lower the space group to P1.", "Its numbers would have been too unsure to count in any case. In PBEsol+U the least direct gap is only 0.29 eV, under our limit of 0.3 eV, below which the response to a field may not be converged.", "The crystal has no gap in r²SCAN, and a separate run found one of 0.47 eV in HSE06.", "The remaining notes are on the crystal's structure and ground state.", "The magnetic order is undecided, since the lowest states are too close to rank with confidence.", "The ground state's Fermi level lies about 0.3 eV below a gap of about 1.4 eV, with 1 hole between them for every 11 atoms."]}, "run_times": {"this_property": ["PBEsol+U single point, 6 runs (11 atoms, spin-polarised): from 8 s (32 k-points, light settings) to 42 s (245 k-points) on 4 vCPUs (AMD EPYC), summing to 2.0 min.", "PBEsol+U search for the lowest filling of the orbitals, 2 runs (11 atoms, 16 k-points, spin-polarised, light settings): 6 to 45 s each on 4 vCPUs (AMD EPYC).", "PBEsol+U relaxation (11 atoms, 245 k-points, spin-polarised, 7 steps): 40 s on 16 vCPUs (AMD EPYC).", "PBEsol+U single point with band energies (11 atoms, 245 k-points, bands at 230 k-points, spin-polarised): 26 s on 16 vCPUs (AMD EPYC).", "PBEsol+U single point with band energies (11 atoms, 245 k-points, bands at 10 k-points, spin-polarised): 34 s on 4 vCPUs (AMD EPYC).", "PBEsol+U DFPT Γ-point phonons, permittivity and Born charges with their ground state (11 atoms, 245 k-points, further k-points of its own for the field's response, spin-polarised): 3.1 min on 16 vCPUs (AMD EPYC).", "Together these used 80 vCPU-minutes."]}}